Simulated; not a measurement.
{"formula": "GeP", "space_group": "R3m", "property": "optical response and colour of a metal", "method": {"name": "r²SCAN+rVV10", "program": "dft", "known_error": "In our tests on 21 metals, its reflectance near 633 nm missed the measured one by 4 percentage points in the median, but by 19 to 28 in copper, TiN and AuAl₂, and in an earlier test by 38 in VN."}, "notes": ["The spectrum is that of independent particles, without local fields or spin–orbit coupling. The free electrons' damping isn't calculated, but taken as 0.1 eV. The transitions between bands are smeared by 0.1 eV, and their lifetimes, which would smooth peaks and dips, are left out.", "A reflectance is a flat surface's at normal incidence, and the colour is that of its mirror reflection in daylight. They and ε are means over polarisations. The film is free-standing and has that mean ε, and the sunlight is AM1.5G. The sphere is far smaller than the wavelength, and a value for a range is a mean over photon energy.", "Local fields would change ε most for light polarised perpendicular to its layers."], "caution": "Some of these results are doubtful; see the notes after them.", "structure": {"cell": {"a": 3.618, "c": 23.206}, "sites": [["Ge", "3a", 0, 0, 0], ["Ge", "3a", 0, 0, 0.1061], ["P", "3a", 0, 0, 0.2881], ["P", "3a", 0, 0, 0.4847]], "relaxed_in": "r²SCAN+rVV10", "starting_structure": "a calculated one from the Alexandria database"}, "values": {"unscreened_plasma_energy_of_free_electrons_eV": null, "polarisation_of_plasmon_and_onset": "none, as they are those of the mean ε", "lowest_plasmon_eV": null, "interband_onset_eV": 2.07, "reflectance_percent": {"450 nm": 41, "550 nm": 37, "633 nm": 35, "650 nm": 34}, "permittivity_at_633_nm": {"ε1": 15, "ε2": 0.48}, "interband_ε2": {"0.5 eV": 0.0, "0.75 eV": 0.01, "1 eV": 0.0, "1.25 eV": 0.01, "1.5 eV": 0.14, "2 eV": 0.63, "3 eV": 8.1, "5 eV": 14}, "colour_CIELAB": {"L*": 67, "a*": 0, "b*": -5, "C*": 5}, "sunlight_absorbed_by_an_opaque_piece_percent": 66, "daylight_through_a_10_nm_film_percent": 52, "width_of_hyperbolic_range_eV": 0.0, "absorption_of_a_small_sphere_in_water_um2_per_um3": {"400 to 700 nm": 2.0, "700 to 1350 nm": 0.05}, "mean_interband_ε2_from_800_to_2500_nm": 0.03}, "ground_state": {"method": "r²SCAN+rVV10", "program": "dft", "energy_above_hull_meV_per_atom": 8, "magnetic_order": "none"}, "notes_on_the_results": {"notes": ["In this method it is a semimetal, whose few free carriers depend on how the Fermi level is smeared. Their plasma energy comes out about 0.4 eV (0.3 across c and 0.5 along c), which is too rough to count as a value, and the plasmon gets none either.", "Up to 8 eV, the mean ε₂ of the transitions between bands has a local peak of 27 at 4.2 eV. It first reaches 1 at 2.07 eV.", "The absorption of a small sphere of it in water has no strong, clear peak between 0.5 and 5 eV, but rises to 34 μm² per μm³ by 5 eV. The sphere's plasmon needs ε₁ near −3.5 and a small ε₂.", "From 4.34 eV to 5.98 eV, ε₁ is negative for one polarisation and positive for another. But to count as hyperbolic it has to be larger in size than ε₂ in both, and no such range is 0.05 eV wide. Within that stretch it comes nearest at 4.78 eV, where ε is −9.4 + 20i across c and 5.4 + 12i along c.", "The remaining notes are on the crystal's structure and ground state.", "The crystal lies 8 meV per atom above another structure of this formula, a measured one (COD 1562070) in space group C2/m.", "The ground state's bands, in r²SCAN+rVV10, touch or overlap only slightly, and that functional can close a real gap."]}, "run_times": {"this_property": ["r²SCAN+rVV10 single point with independent-particle optics (4 atoms, 432 k-points, 45 bands, k·p interpolation between the k-points): 23 s on 4 vCPUs (AMD EPYC)."]}}